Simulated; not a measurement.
{"formula": "Ti2CoPdCu2Al2", "space_group": "P-4m2", "property": "altermagnetism and spin splitting", "method": {"name": "r²SCAN", "program": "dft", "known_error": "Its classing of a given order agreed with a second analysis for all 137 antiferromagnets in our tests, so it is as sure as the calculated order and structure."}, "notes": ["In the calculated order, spins are opposed in half of the Co–Co pairs at 4.23 Å and in all at 5.98 Å. The real crystal's pattern can be another.", "The remaining notes are on the crystal's structure and ground state.", "r²SCAN puts the magnetic metals Cr, Fe and Co too low in energy beside many of their compounds, so one that has been made can seem unstable, most of all where that element is among its competing phases.", "r²SCAN can give a metal moments that are too large, or that the real one lacks, and can choose the wrong order."], "values": {"is_altermagnet": false, "largest_spin_moment_within_a_sphere_μB": 1.44}, "structure": {"cell": {"a": 4.23, "c": 6.082}, "sites": [["Ti", "2g", 0, 0.5, 0.2366], ["Co", "1a", 0, 0, 0], ["Pd", "1c", 0.5, 0.5, 0.5], ["Cu", "1b", 0.5, 0.5, 0], ["Cu", "1d", 0, 0, 0.5], ["Al", "2g", 0, 0.5, 0.7573]], "relaxed_in": "r²SCAN", "starting_structure": "a calculated one from the Open Quantum Materials Database"}, "ground_state": {"method": "r²SCAN", "program": "dft", "energy_above_hull_meV_per_atom": 19, "magnetic_order": "antiferromagnetic"}, "notes_on_the_results": {"notes": ["It isn't an altermagnet, since a translation takes one spin's atoms to the other's, which makes the two spins' bands the same at every k-point. None of the orders that were searched is one."]}}